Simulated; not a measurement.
{"title": "In(CH₃)₂* → InCH₃* + CH₃(g), at a surface Sb atom on GaSb(110)", "sort": "desorption of a radical", "process": "epitaxy on GaSb from the vapour, or its doping, pretreatment or contamination", "equation": "In(CH₃)₂* → InCH₃* + CH₃(g)", "surface": "GaSb(110): unreconstructed, and the face of cleavage rather than the usual one of growth. It is clean but for the reacting site. The site is two bonded surface atoms (Ga and Sb), of which the first bears CH₃ and the second In(CH₃)₂. The step takes place at the second of those two atoms. In the equation, * marks a group on the surface.", "series": [{"series": "desorption of a radical, as the reaction changes (crystal: GaSb; face: (110); cover of the other sites: none; other atom's group: CH₃; at a surface Sb atom)", "what_changes": "the reaction", "here": "In(CH₃)₂* → InCH₃* + CH₃(g)"}, {"series": "desorption of a radical, as the crystal changes (reaction: In(CH₃)₂* → InCH₃* + CH₃(g); face: (110); cover of the other sites: none; group's atom: the anion; other atom's group: CH₃)", "what_changes": "the crystal", "here": "GaSb, at a surface Sb atom"}], "method": {"slab": "The slab has 5 atomic layers, and was built at the bulk's r²SCAN+rVV10 lattice constants. Its lowest layer is held, as is the underside's ending of H. The top's reconstruction and cover were chosen, and weren't tested against others. For this record DFT relaxed all but the 24 held atoms of the slab's 85 (Ga₃₀InSb₃₀C₃H₂₁), in a periodic cell of 12.95 by 12.21 Å at 90° (1.58 nm²) that is 27.5 Å high.", "dft": "Plane-wave PAW DFT in our DFT code, with a cutoff of 510 eV (around which the plane waves fade out), a 2×2 mesh of k-points shifted from Γ by 0.5 and 0.5 of a step, Gaussian smearing of 0.02 eV and a dipole correction. Each gas is one molecule in a box, at the same cutoff. Structures were converged on r²SCAN+rVV10's own forces, to 0.03 eV/Å unless a doubt says otherwise, by our optimiser, in which a learned potential only chooses the next point. Each energy is then a single point with a search for lower electronic states, magnetic ones included. The values in HSE06-D3(BJ), rev-vdW-DF2, RPBE and ωB97M-V are such single points on r²SCAN+rVV10's structures, and not those methods' own minima or saddles. RPBE has no dispersion term, so can put a state that dispersion binds, as it does a large adsorbed molecule, far too high.", "search": "Where a state's sites or forms were searched, that was done with the potential PET-MAD (PET-MAD-S 1.6, learned from r²SCAN without spin), with D3(BJ) added. DFT relaxed the lowest few, and its lowest is given, passing over any that were seen to have split or swapped atoms. A lower form may exist.", "warnings": "The optimiser's points go through the program's interface for dynamics, which can warn of a trajectory's energy whenever the search jumps to an unrelated structure. A real change of electronic state at a given structure shows against its single point, and is then listed as a doubt."}, "known_errors": ["Too few measurements were found to check this sort of step. Against the measured barrier to methyl's desorption from GaAs(001), whose face and coverage needn't be ours, r²SCAN+rVV10 was 0.37 eV too low (19% of its size). On the same structures the error was 0.26 eV (13%) in HSE06-D3(BJ), 0.36 eV (18%) in rev-vdW-DF2, 0.74 eV (38%) in RPBE.", "On our structures, mostly of non-metals, VASP's single points repeated 133 of r²SCAN+rVV10's barriers to 0.008 eV on average (1% of their mean size), and 159 reaction energies to 0.012 eV (1%). A finer k-mesh moved such values by under 0.01 eV on average (under 1%), and by 0.17 eV at most.", "Energies are electronic ones, extrapolated to no smearing, with no zero-point, thermal or entropy terms and no spin–orbit coupling. They hold for this slab and coverage, and the slab's size wasn't varied for this case."], "values": [{"quantity": "desorption energy", "definition": "The energy that it takes to break the In–C bond and carry the radical to the gas, with the surface relaxed before and after. No path between the two was calculated.", "eV": {"r²SCAN+rVV10": 2.0, "HSE06-D3(BJ)": 2.4, "rev-vdW-DF2": 1.94, "RPBE": 1.4}, "agreement": "The slab's 3 methods with dispersion agree on the sign, and span 0.46 eV, or 23% of r²SCAN+rVV10's value. RPBE, without dispersion, has the same sign as r²SCAN+rVV10."}], "notes": ["HSE06-D3(BJ)'s values are less sure, since the program warned of the state “the surface after” (gap may close)."], "states": {"about": "All of these are r²SCAN+rVV10's, unless a key names another method. An atom's number is its place in the cell, and a bonded neighbour is any atom within about 1.3 times the sum of the covalent radii, which at a saddle can be a mere contact. Atoms' moments are Hirshfeld's. A slab's gap and edges are those of the whole thin slab at its k-points, surface states and underside included, so they aren't the material's own. Those points omit Γ, so they can overstate even the slab's gap, and serve only to compare states. Where a molecule has no bound empty level, its LUMO is a state of its box. The dipole is the whole cell's, and is positive where its positive end is on top.", "each": [{"state": "the surface before", "formula": "Ga₃₀InSb₃₀C₃H₂₁", "forms_relaxed_by_dft": 2, "bonded_neighbours_Å": {"In77": "C82 2.16, C78 2.17, Sb4 2.83", "C78": "H80 1.09, H81 1.09, H79 1.09, In77 2.17"}, "bader_charges_e": {"In77": 1.03, "C78": -0.39}, "gap_eV": {"r²SCAN+rVV10": 1.38, "HSE06-D3(BJ)": 1.73}, "band_edges_from_the_vacuum_eV": {"r²SCAN+rVV10": {"highest_filled": -4.72, "lowest_empty": -3.34}, "HSE06-D3(BJ)": {"highest_filled": -4.88, "lowest_empty": -3.15}}, "dipole_e_Å": 0.32, "positions_Å": "Sb4 2.21 4.47 16.00; In77 2.03 2.12 17.55; C78 3.97 1.42 18.23; H79 4.30 2.07 19.04; H80 3.91 0.39 18.59; H81 4.72 1.50 17.44; C82 0.09 1.45 18.21"}, {"state": "the surface after", "formula": "Ga₃₀InSb₃₀C₂H₁₈", "forms_relaxed_by_dft": 2, "bonded_neighbours_Å": {"In77": "C78 2.17, Ga1 2.68, Sb4 3.09, Sb6 3.29"}, "bader_charges_e": {"In77": 0.68}, "moments_muB": {"cell": 0.95}, "gap_eV": {"r²SCAN+rVV10": 0.05, "HSE06-D3(BJ)": 0.12}, "band_edges_from_the_vacuum_eV": {"HSE06-D3(BJ)": {"highest_filled": -5.14, "lowest_empty": -5.02}}, "dipole_e_Å": 0.02, "positions_Å": "Ga1 0.02 0.10 16.00; Sb4 2.10 4.25 16.15; Sb6 -2.10 4.25 16.17; In77 0.16 2.29 17.53; C78 0.03 3.12 19.53"}, {"state": "CH₃ in the gas", "formula": "CH₃", "bonded_neighbours_Å": {"C1": "H4 1.08, H3 1.08, H2 1.08"}, "bader_charges_e": {"C1": -0.1}, "moments_muB": {"molecule": 1.0, "C1": 0.82}, "homo_lumo_gap_eV": {"r²SCAN+rVV10": 3.84, "HSE06-D3(BJ)": 4.4}}]}, "run_times": ["relaxations with the learned potential PET-MAD and D3(BJ), 2 runs (81 to 85 atoms): 49 to 91 s each on 8 vCPUs (AMD EPYC).", "r²SCAN+rVV10 relaxation in our DFT code, with the learned potential PET-MAD choosing the steps, 4 runs (81 to 85 atoms): 132 to 566 s each on 16 vCPUs (AMD EPYC).", "r²SCAN+rVV10 single point in our DFT code, with a search for lower electronic states, 4 runs (81 to 85 atoms): 143 to 242 s each on 16 vCPUs (AMD EPYC).", "rev-vdW-DF2 single point in our DFT code, with a search for lower electronic states, 2 runs (81 to 85 atoms): 99 to 114 s each on 16 vCPUs (AMD EPYC).", "RPBE single point in our DFT code, with a search for lower electronic states, 2 runs (81 to 85 atoms): 73 to 203 s each on 16 vCPUs (AMD EPYC).", "HSE06-D3(BJ) single point in our DFT code, with a search for lower electronic states, 2 runs (81 to 85 atoms): 26 to 30 s each on one H200.", "ωB97M-V single point in our DFT code, with a search for lower electronic states (85 atoms): 83 s on one H200.", "r²SCAN+rVV10 relaxation of a molecule in our DFT code, with the learned potential PET-MAD choosing the steps (4 atoms): 38 s on 8 vCPUs (AMD EPYC).", "r²SCAN+rVV10 single point of a molecule in our DFT code, with a search for lower electronic states (4 atoms): 19 s on 8 vCPUs (AMD EPYC).", "rev-vdW-DF2 single point of a molecule in our DFT code, with a search for lower electronic states (4 atoms): 12 s on 8 vCPUs (AMD EPYC).", "RPBE single point of a molecule in our DFT code, with a search for lower electronic states (4 atoms): 8 s on 8 vCPUs (AMD EPYC).", "HSE06-D3(BJ) single point of a molecule in our DFT code, with a search for lower electronic states (4 atoms): 12 s on 8 vCPUs (AMD EPYC).", "ωB97M-V single point of a molecule in our DFT code, with a search for lower electronic states (4 atoms): 27 s on 8 vCPUs (AMD EPYC)."]}